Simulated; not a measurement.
{"formula": "MgGa2Sn2", "space_group": "P4/mbm", "property": "relaxed structure and formation energy", "method": {"name": "r²SCAN", "program": "dft", "known_error": "On alloys and other crystals with few anions or none in our tests, it missed measured formation enthalpies by 0.05 eV per atom and volumes by 1.5% on average. Its competing phases and elements may have used any of our builds. Put on one zero, their energies agreed within 0.13 meV per atom in nine of ten, but about one magnetic run in fifty ended in another state."}, "notes": ["A learned potential took the relaxation's first steps, and DFT finished it. No distortion of lower symmetry was looked for, except any that an order of spins or orbitals brings, so the crystal may be unstable against one.", "The values with spin–orbit coupling rest on a further run, with no atom moved. All the others leave it out.", "The hull is built from a list of measured and predicted phases of these elements, in the same method. Most of those were relaxed by a learned potential and then loosely by DFT, which in a few left the potential's cell as it was.", "The states at the Fermi level are averaged over about 0.1 eV.", "The formation energy is relative to hcp Mg, α-Ga and grey Sn.", "Our list of phases has no other structure of this formula, so none was compared.", "r²SCAN puts grey tin, the reference for Sn, about 0.1 eV per atom too far below white tin, the metal (against the real difference in Mehl et al., arXiv:2010.07168). So a metal's formation energy can be about 0.1 eV too high for each Sn atom, as our fit to measured intermetallics also finds, with a wide scatter. That changes its energy above the hull only where elemental Sn is a competing phase."], "structure": {"cell": {"a": 7.351, "c": 4.158}, "sites": [["Mg", "2a", 0, 0, 0], ["Ga", "4g", 0.1229, 0.6229, 0], ["Sn", "4h", 0.314, 0.814, 0.5]], "relaxed_in": "r²SCAN", "before_relaxation": {"source": "a calculated one from the Alexandria database", "space_group": "P4/mbm", "cell": {"a": 7.417, "c": 4.2}, "sites": [["Mg", "2a", 0, 0, 0], ["Ga", "4g", 0.126, 0.626, 0], ["Sn", "4h", 0.3198, 0.8198, 0.5]]}}, "values": {"formation_energy_eV_per_atom": 0.086, "energy_above_hull_meV_per_atom": 178, "cohesive_energy_eV_per_atom": 2.7, "band_gap_eV": 0.0, "states_at_fermi_level_per_eV_per_atom": 0.4, "unenhanced_sommerfeld_coefficient_mJ_per_K2_per_mol_of_atoms": 0.93, "density_g_per_cm3": 5.93, "volume_Å3_per_atom": 22.47, "magnetic_order": "none", "formation_energy_with_spin_orbit_eV_per_atom": 0.088, "band_gap_with_spin_orbit_eV": 0.0, "states_at_fermi_level_with_spin_orbit_per_eV_per_atom": 0.39, "dimensions_of_bonding": 3, "is_polar": false, "nearest_neighbours_Å": {"Ga–Ga": 2.56, "Ga–Sn": 2.88, "Mg–Ga": 2.92}, "neighbours": {"Mg": "4 Ga at 2.92 Å and 8 Sn at 3.39 Å [distorted cuboctahedron]", "Ga": "1 Ga at 2.56 Å, 6 Sn (2 at 2.88 and 4 at 3.11 Å) and 2 Mg at 2.92 Å", "Sn": "6 Ga (2 at 2.88 and 4 at 3.11 Å) and 4 Mg at 3.39 Å"}, "shortest_distances_of_other_pairs_Å": {"Sn–Sn": 3.79}, "lowest_mixture_of_other_formulas": [{"formula": "Mg2Ga5", "space_group": "I4/mmm", "share_of_atoms": 0.56, "formation_energy_eV_per_atom": -0.137, "structure_is_from": "the Materials Project"}, {"formula": "Sn", "share_of_atoms": 0.38}, {"formula": "Mg2Sn", "space_group": "Fm-3m", "share_of_atoms": 0.06, "formation_energy_eV_per_atom": -0.26, "structure_is_from": "the Materials Project"}], "energy_above_that_mixture_meV_per_atom": 178}, "notes_on_the_results": {"notes": ["No moments survive from a start with parallel spins."]}, "run_times": {"relaxation_and_ground_state": ["The learned potential PET-MAD, first guess at the structure, which DFT may not use (10 atoms): 11 s on 4 vCPUs (AMD EPYC).", "r²SCAN single point, 4 runs (10 atoms): from 13 s (160 k-points, light settings) to 31 s (384 k-points) on 4 vCPUs (Intel Xeon), summing to 90 s.", "r²SCAN relaxation, 2 runs (10 atoms): 7 s (225 k-points, 5 steps) and 16 s (384 k-points, 6 steps) on 16 vCPUs (Intel Xeon).", "r²SCAN single point with band energies (10 atoms, 192 k-points, bands at 118 k-points): 16 s on 16 vCPUs (Intel Xeon).", "r²SCAN single point with density of states (10 atoms, 108 k-points, 864-point k-mesh for the density of states): 34 s on 4 vCPUs (Intel Xeon).", "r²SCAN+SOC single point with density of states (10 atoms, 108 k-points, 864-point k-mesh for the density of states): 27 s on 16 vCPUs (Intel Xeon).", "Together these used 27 vCPU-minutes."]}}